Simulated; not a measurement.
{"formula": "Mg2HfO4", "space_group": "C2/m", "property": "electric field gradients and quadrupole couplings", "method": {"name": "r²SCAN", "program": "dft", "known_error": "In our tests on 74 crystals, 83 quadrupole couplings of various elements lay typically 10% from the measured ones, and within 25% four times in five, though small ones can be far off."}, "notes": ["The gradients are for atoms at rest. Vzz is the tensor's principal value of largest size. A coupling is the size of eQVzz/h, for the isotope's tabulated quadrupole moment Q (Stone, IAEA, INDC(NDS)-0833, 2021). A site's number counts its element's sites in the structure's order.", "Spin–orbit coupling is left out, which can move the gradients at and beside Hf. In our tests it moved some heavy elements' by next to nothing, and Bi's in Bi₂Se₃ by over half.", "The remaining notes are on the crystal's structure and ground state.", "The gap in r²SCAN is typically 20 to 30% too narrow, by our tests."], "caution": "Some of these results are doubtful; see the notes after them.", "structure": {"cell": {"a": 10.979, "b": 3.302, "c": 5.133, "beta": 106.39}, "sites": [["Mg", "4i", 0.3538, 0, 0.4777], ["Hf", "2a", 0, 0, 0], ["O", "4i", 0.1628, 0, 0.3217], ["O", "4i", 0.4478, 0, 0.2057]], "relaxed_in": "r²SCAN", "starting_structure": "a calculated one from the Alexandria database"}, "values": {"sites": {"Mg": {"Vzz_1e21_V_per_m2": -1.32, "asymmetry": 0.98, "isotope": "25Mg", "quadrupole_coupling_size_MHz": 6.33, "highest_NQR_line_MHz": 1.68}, "Hf": {"Vzz_1e21_V_per_m2": 32.4, "asymmetry": 0.57, "isotope": "177Hf", "quadrupole_coupling_size_MHz": 2643, "highest_NQR_line_MHz": 547}, "O1": {"Vzz_1e21_V_per_m2": 1.35, "asymmetry": 0.06, "isotope": "17O", "quadrupole_coupling_size_MHz": 0.838, "highest_NQR_line_MHz": 0.251}, "O2": {"Vzz_1e21_V_per_m2": -1.67, "asymmetry": 0.85, "isotope": "17O", "quadrupole_coupling_size_MHz": 1.03, "highest_NQR_line_MHz": 0.28}}}, "ground_state": {"method": "r²SCAN", "program": "dft", "energy_above_hull_meV_per_atom": 90, "magnetic_order": "none"}, "notes_on_the_results": {"notes": ["Where the asymmetry is near 1, Vzz's sign and axis say little."]}, "run_times": {"this_property": ["r²SCAN single point with electric field gradients (7 atoms, 432 k-points): 9 s on 4 vCPUs (AMD EPYC)."]}}